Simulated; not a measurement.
{"step": "BC* → B* + C*", "face": "Al₃Ti(110)", "about": "Part of a survey of atoms and small clusters of C, B, Si and P, some with N or O, which a precursor or co-reactant might leave in the thermal atomic layer deposition of Al3Ti on itself. The slab was cut from the crystal at rev-vdW-DF2's lattice (a = 3.833, c = 8.610 Å), and is 8.1 Å thick, with its lowest 57% of atoms held and Al outermost. In rev-vdW-DF2 it had the lowest surface energy of 23 endings of 9 low-index faces that aren't polar, each in its smallest cell, at chemical potentials midway between those of the film's equilibria with its two neighbouring solids. In rev-vdW-DF2's tests of this slab with Cl, CO and an adatom, a finer k-mesh than the energies' moved an energy of adsorption by up to 0.03 eV (1.9%), a wider cell (where the site was the same) by 0.007 eV (0.5%), and more held layers by 0.07 eV (4.5%), where the percentages are of those energies' mean size.", "method": "Plane-wave PAW DFT in our DFT code. rev-vdW-DF2 made the structures and vibrations, from starts that learned potentials proposed, and r²SCAN+rVV10, optB88-vdW and RPBE are single points on those structures. optB88-vdW is close kin to rev-vdW-DF2, so their agreement shows little, and RPBE has no dispersion, so it binds large fragments too weakly. A star marks what is adsorbed. Each fragment is alone in its cell on a clean face, where a film that grows is crowded and rough. Energies are electronic, with no zero-point energy unless they say so. The slab is Al66Ti18, with its lowest 48 atoms held, in a cell of 1.40 nm² by 22.5 Å, with a dipole correction. Its k-mesh is 2×2 shifted for structures and 3×3 shifted for energies, which are extrapolated from a Gaussian smearing of 0.2 eV. Each energy had a search for lower electronic states. rev-vdW-DF2's also tested for a magnet, and the other methods have spin only where it found one. Wavenumbers are with the slab held still, so by the reduced mass the stretch of a bond to one of its atoms is too low, by up to about half where that atom is much the lighter. Reactants and products are each at their lowest found, and apart, from runs that aren't among those timed here. Atoms count as bonded within 1.22 times the sum of their covalent radii plus 0.1 Å, and hollows of different stacking aren't told apart.", "search": "The learned potential PET-MAD began 18 scans and 40 guesses with the bonds half made, and refined the lowest, which it also tried at 24 other places. Another learned potential climbed from 32 copies of the lowest tops. DFT tried 4 of the lowest paths, and a lower one may exist. Moves between sites and conformers are taken to be faster than the step. One calculator jumped between all these structures, which is the likely cause of any warning on its trajectory's energy.", "known_errors": ["Against 15 barriers of small molecules on Ru, Rh, Ir and NiAl, derived from measurements (three are those of functionals that match molecular beams, one of them RPBE), the mean absolute error was 0.41 eV (46% of the mean size) in rev-vdW-DF2, 0.50 (55%) in r²SCAN+rVV10, 0.35 (39%) in optB88-vdW and 0.16 (18%) in RPBE. On average rev-vdW-DF2 put the 7 from the gas 0.56 eV (77%) too low, the 5 splittings on the surface 0.29 eV (31%) too low and the 3 recombinations 0.28 eV (22%) too high. In rev-vdW-DF2, 29 differences between them of over 0.2 eV (0.87 on average) were 58% off, and 86% had the right sign. So rev-vdW-DF2 missed our pass mark (0.2 eV and 25%, with differences under 50% off and 85% right in sign). RPBE met it. Trends between faces are barely tested. No measured case had a halogen, a precursor or a large ligand, or was on Mo or a silicide.", "No measured case had B, Si, P, a bare cluster or a C–C scission, and the error in an energy of formation grows with each atom.", "A random 162 steps were searched again on PET-MAD alone, about three times as hard and from another seed. In rev-vdW-DF2 its top was over 0.1 eV lower (about 14% of a typical barrier) in 24, and that much higher in 11. Only 10 of the lower ones were converged saddles that lead to the products, and those were at most 0.5 eV lower.", "As a test of the program alone, VASP made r²SCAN+rVV10 single points on the same structures for 1099 steps of smaller fragments without spin. Its barriers differed from our DFT code's by a mean 0.004 eV (0.6% of their mean size), and by at most 0.03."], "outcome": "The top is a saddle that was converged on DFT's forces, with a negative curvature along its mode. DFT relaxations from its two sides gave the structures before and after it. Those could stop at 0.05 eV/Å, so either may be a shelf and no true minimum.", "top_above_the_reactants_eV": {"rev-vdW-DF2": 1.96, "r²SCAN+rVV10": 2.21, "optB88-vdW": 1.87, "RPBE": 2.12, "range": "0.34 eV, 17% of their mean size (0.34 eV without RPBE)"}, "reaction_energy_eV": {"rev-vdW-DF2": 1.61, "r²SCAN+rVV10": 1.75, "optB88-vdW": 1.54, "RPBE": 1.75, "range": "0.21 eV, 13% of their mean size (0.21 eV without RPBE)", "signs": "agree"}, "rates": {"about": "By transition-state theory, at kT/h over the highest in free energy of the top and the two sides, with no tunnelling, diffusion or count of equivalent paths. Where two fragments meet, a constant is per site, and is to be multiplied by both coverages. The adsorbate's atoms vibrate harmonically on a rigid slab, with imaginary modes and those under 50 cm⁻¹ raised to that, which understates the entropy of what is loosely bound.", "°C": [200, 300, 400], "forward": {"rev-vdW-DF2_zero_point_change_to_the_top_eV": -0.03, "rev-vdW-DF2_prefactor_over_the_top_at_300_°C_per_s": "6.9e+12", "log10_rate_constant_per_s": {"rev-vdW-DF2": [-7.7, -4.1, -1.5], "r²SCAN+rVV10": [-10.4, -6.3, -3.4], "optB88-vdW": [-6.7, -3.3, -0.8], "RPBE": [-9.4, -5.5, -2.7], "range": [3.7, 3.0, 2.6], "range_without_RPBE": [3.7, 3.0, 2.6]}}, "backward": {"rev-vdW-DF2_zero_point_change_to_the_top_eV": -0.01, "rev-vdW-DF2_prefactor_over_the_top_at_300_°C_per_s": "5.3e+12", "log10_rate_constant_per_s": {"rev-vdW-DF2": [9.2, 9.8, 10.3], "r²SCAN+rVV10": [7.9, 8.8, 9.4], "optB88-vdW": [9.4, 10.0, 10.4], "RPBE": [9.0, 9.7, 10.1], "range": [1.5, 1.2, 1.0], "range_without_RPBE": [1.5, 1.2, 1.0]}}}, "in_rev-vdW-DF2": {"apart": {"BC*": "B to 3 Al and 1 Ti; C to 3 Al and 1 Ti", "B*": "B to 4 Al and 1 Ti", "C*": "C to 3 Al and 1 Ti"}, "along_the_path": {"before": {"eV_against_the_top_on_the_structures_mesh": -1.49, "parting_B1–C2_Å": 1.46, "bonded": "B to 2 Al and 1 Ti; C to 2 Al and 1 Ti"}, "top": {"eV_against_the_top_on_the_structures_mesh": 0.0, "parting_B1–C2_Å": 3.04, "bonded": "B to 4 Al and 1 Ti; C to 2 Al and 1 Ti"}, "after": {"eV_against_the_top_on_the_structures_mesh": -0.02, "parting_B1–C2_Å": 3.35, "bonded": "B to 5 Al and 1 Ti; C to 2 Al and 1 Ti"}}, "at_the_top": {"bonds_to_the_slab_Å": {"B1–Al(s)": [2.07, 2.2, 2.38, 2.39], "B1–Ti(s)": [2.16], "C2–Al(s)": [1.91, 1.92], "C2–Ti(s)": [1.94]}, "bader_charge_e": -4.31, "bader_charges_e": {"B1": -2.21, "C2": -2.1}, "work_function_eV": {"clean": 4.3, "with_it": 4.22}, "d_band_centre_of_the_bonded_atoms_when_clean_eV": 1.23, "largest_move_of_a_slab_atom_Å": 1.31, "wavenumbers_cm-1": "180 404 431 561 598 630", "structure_Å": "B1 0.00 0.00 -0.31; C2 -0.82 2.85 0.36; Al(s) 0.49 -0.55 -2.57; Ti(s) -0.90 1.74 -1.22; Al(s) 1.81 1.39 -1.00; Al(s) -2.12 -0.53 -0.04; Al(s) 0.92 -1.51 0.76; Al(s) 0.65 4.05 0.14; Al(s) -2.33 4.01 0.12"}}, "doubts": ["Some of these results are doubtful; see the notes after them."], "notes_on_the_results": {"doubts": ["B* moves an atom of the slab by 1.06 Å, so it doesn't simply lie on the face as that was cut.", "On a rigid slab the saddle has no imaginary mode, so its lowest one is left out of the rates.", "The top moves an atom of the slab by 1.31 Å, so it doesn't simply lie on the face as that was cut."]}, "run_times": ["a search for a fragment's poses with the learned potential PET-MAD (86 atoms): 232 s on 16 vCPUs (Intel Xeon).", "a search for a step's saddles with the learned potential PET-MAD (86 atoms): 1,130 s on 16 vCPUs (AMD EPYC).", "rev-vdW-DF2 search for a saddle and its ends in our DFT code, with the learned potential PET-MAD choosing the steps, 2 runs (86 atoms): 271 to 485 s each on 16 vCPUs (AMD EPYC).", "rev-vdW-DF2 relaxation of a slab in our DFT code (84 atoms): 22 s on 16 vCPUs (AMD EPYC).", "rev-vdW-DF2 single point on a slab in our DFT code, with a search for lower electronic states, 3 runs (84 to 86 atoms): 23 to 285 s each on 16 vCPUs (AMD EPYC).", "r²SCAN+rVV10 single point on a slab in our DFT code, with a search for lower electronic states, 2 runs (84 to 86 atoms): 110 to 270 s each on 16 vCPUs (AMD EPYC, Intel Xeon).", "optB88-vdW single point on a slab in our DFT code, with a search for lower electronic states, 2 runs (84 to 86 atoms): 31 to 43 s each on 16 vCPUs (AMD EPYC).", "RPBE single point on a slab in our DFT code, with a search for lower electronic states, 2 runs (84 to 86 atoms): 31 to 77 s each on 16 vCPUs (AMD EPYC, Intel Xeon).", "searches for saddles and their ends with a learned potential, and not DFT (86 atoms): 32 s on one shared H100.", "rev-vdW-DF2 force constants of an adsorbate by finite differences in our DFT code (86 atoms): 104 s on 16 vCPUs (AMD EPYC)."]}